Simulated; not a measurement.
{"formula": "C8H10N4NiO6S2", "space_group": "P-1", "property": "lattice thermal conductivity", "of": {"temperature_K": 300}, "method": {"name": "the phonons' Boltzmann equation with three-phonon, four-phonon and isotope scattering but none by spins, and wave-like tunnelling between branches, on forces from r²SCAN+rVV10", "program": "The DFT code, phono3py 4.13 and FourPhonon 1.3, with our own scripts for the force constants", "known_error": "Our test against measurement left out runs that failed such a check."}, "notes": ["The forces are those of the ferromagnetic state that was calculated, at 0 K. Heat that the spins carry is left out, and so is their scattering of phonons. That scattering would lower the lattice's part, above all where the spins are disordered. In our test at 300 K, MnF₂, MnO and MnTe, and NiO and Fe₂O₃ with a U, came out at 0.7 to 1.4 times their measured conductivities, but Cr₂O₃ at 3.4 times.", "An element's sites are numbered in the order in which the structure lists them.", "Wavevectors q are in the reciprocal axes of the conventional cell.", "The remaining notes are on the crystal's structure and ground state.", "Without a U, the gap in r²SCAN+rVV10 of a compound with moments on an open d shell can be several times too narrow.", "r²SCAN+rVV10 can choose the wrong magnetic order, or give one to a crystal that really has none."], "caution": "Some of these results are doubtful; see the notes after them.", "structure": {"cell": {"a": 6.906, "b": 6.887, "c": 7.143, "alpha": 91.32, "beta": 104.16, "gamma": 114.19}, "sites": [["Ni", "1a", 0, 0, 0], ["C", "2i", 0.1091, 0.8006, 0.6556], ["C", "2i", 0.1833, 0.6509, 0.7294], ["C", "2i", 0.2609, 0.8027, 0.3833], ["C", "2i", 0.3102, 0.5899, 0.6379], ["O", "2i", -0.0042, 0.1174, 0.2715], ["O", "2i", 0.2321, 0.2917, 0.9896], ["O", "2i", 0.399, 0.4653, 0.7], ["N", "2i", 0.149, 0.8665, 0.4812], ["N", "2i", 0.3447, 0.6698, 0.467], ["H", "2i", 0.0884, 0.9709, 0.4149], ["H", "2i", 0.1536, 0.5911, 0.8627], ["H", "2i", 0.2924, 0.3328, 0.8773], ["H", "2i", 0.3548, 0.3644, 0.1065], ["H", "2i", 0.4379, 0.6214, 0.4007], ["S", "2i", 0.2991, 0.888, 0.1699]], "relaxed_in": "r²SCAN+rVV10", "starting_structure": "a measured one from the Crystallography Open Database"}, "values": {"conductivity_W_per_m_K": null}, "ground_state": {"method": "r²SCAN+rVV10", "program": "dft", "energy_above_hull_meV_per_atom": 128, "magnetic_order": "ferromagnetic", "kind_of_order_is_decided_in_this_method": false}, "notes_on_the_results": {"notes": ["Those differ slightly, which adds to the error of any difference between the runs, and can by itself fail a check.", "The conductivity isn't settled, since much of the heat would pass by tunnelling between modes, which this method overestimates in a crystal of weakly bound layers, chains or molecules.", "The solution itself came to 1.95 W/(m K), as a mean over directions. That and the figures below may be far off, and count as no values. The force constants were fitted to the forces in 142 randomly displaced supercells, with Born charges found by perturbation theory with PBEsol+U, on the crystal as relaxed in that, with a U of 6.2 eV on Ni.", "By direction, the solution came to 1.97 W/(m K) along a, 2.07 along b and 2.29 along c, and its principal values are 1.22, 2.23 and 2.39. The lowest lies 30° from the normal to b and c. The lowest isn't settled, since much of it is tunnelling between modes, which this method overestimates across weakly bound layers or chains. The middle principal value, 2.23, may be too high, since 26% of it is tunnelling between modes, which this method overestimates across weakly bound chains or molecules.", "The heat capacity is 1.92 MJ/(m³ K). In displacements as large as classical thermal motion's, the cubic forces are 13% of the harmonic ones. The strongest bonds set that figure, which says little of a loosely held atom. Over all the modes, most of which carry little heat, the phonons' widths are on average 6.7% of their frequencies, and would be 2.7% without four-phonon scattering. Four-phonon collisions make 29% of the scattering of those that carry the heat.", "Half of the heat is carried by phonons below 50 cm⁻¹, and nine tenths below 128, in a spectrum that reaches 3539 and whose widest gap runs from 1692 to 2957. Half is carried by free paths of over 14 nm, in modes that hold 0.89% of the heat capacity. Half is carried by phonons that are faster than 2.9 km/s, and half by those that live longer than 4.1 ps. These medians follow whichever modes still carry the heat, so more scattering can raise them.", "By frequency, 26% of the heat is carried below 40 cm⁻¹, and from there, in steps of 20 cm⁻¹, the shares are 38, 15, 5, 4, 3, 2 and 2%, with 4% above 180. By branch, counted from the lowest at each wavevector, the first 6 carry 30, 23, 27, 3, 3 and 2%, and the other 87 together 12%.", "These are the 8 modes with the largest shares of the heat on this mesh of 125 wavevectors, each with its number of equivalent wavevectors, its frequency, speed and lifetime, and their joint share: branch 3 at q = (0, 1/5, 0), ×2, 48 cm⁻¹, 5.6 km/s, 8.9 ps, 7.8%; branch 3 at q = (0, 0, 1/5), ×2, 53 cm⁻¹, 5.3 km/s, 6.7 ps, 5.0%; branch 2 at q = (0, 1/5, 0), ×2, 35 cm⁻¹, 3.3 km/s, 11 ps, 3.3%; branch 3 at q = (1/5, 0, 0), ×2, 46 cm⁻¹, 4.1 km/s, 7.2 ps, 3.3%; branch 1 at q = (0, 0, 1/5), ×2, 23 cm⁻¹, 3.0 km/s, 12 ps, 2.9%; branch 1 at q = (1/5, 0, 0), ×2, 25 cm⁻¹, 2.7 km/s, 12 ps, 2.5%; branch 2 at q = (0, 1/5, −1/5), ×2, 46 cm⁻¹, 3.8 km/s, 6.3 ps, 2.4%; branch 2 at q = (0, 0, 1/5), ×2, 33 cm⁻¹, 3.6 km/s, 6.2 ps, 2.1%. The modes nearest Γ also stand for the longer waves that the mesh misses, so their shares, and those of the lowest frequencies, depend on the mesh. The four-phonon rates are sampled at random, so the lifetime and share of a mode that is scattered mostly that way can be far off.", "It would be 37% higher without four-phonon scattering, the same with one isotope of each element, and the same by relaxation times. Tunnelling between modes gives 26% of it, or 0.51 W/(m K), which is left out of the shares of the heat above. Our own correction for the longest sound waves, which phono3py's mesh samples poorly, gives 16% of the conductivity. In grains of 100 nm, whose walls scatter every phonon, it is 1.71 W/(m K), or 88% as much. That includes 0.51 W/(m K) of tunnelling, which was calculated again with the walls' scattering added to the modes' widths. Of the heat in those grains, tunnelling aside, half is carried below 52 cm⁻¹ and nine tenths below 139, and the lowest three branches carry 76%. Tunnelling isn't calculated again for the mean values without four-phonon scattering and with one isotope of each element, but is held at 0.51 W/(m K).", "By the fitted force constants, the lowest optical mode at Γ is 103 cm⁻¹, with 71% of its kinetic energy on O (33% on O2 and 30% on O1); and the lowest mode of the waves that double the cell, at q = (1/2, 1/2, 0), is 37 cm⁻¹, with 39% of its kinetic energy on O (16% on O1 and 15% on O3), 22% on Ni, 14% on C, 12% on S and 10% on N. Under 40 cm⁻¹ the fit can be off by tens of cm⁻¹, and can hide a weak instability. A mode can be low because its atoms are heavy, so these shares needn't show which atom is held most loosely.", "At 300 K its phonons are strongly damped. Heat then also shifts their frequencies, which is left out, and can change the value by a third or more. The widths and the four-phonon share may be too high, and the conductivity too low, since the crystal has stiff bonds, with phonons up to 3539 cm⁻¹, and where such bonds swing, as in a molecular ion, this method can overstate four-phonon scattering. Hydrogen's zero-point motion is large, and its effect on the force constants is left out. In our test, r²SCAN gave LiH 1.5 times its measured conductivity, and NaH 3 times a pressed pellet's.", "A separate calculation of its harmonic spectrum, by frozen waves, found no imaginary mode at its own wavevectors.", "The remaining notes are on the crystal's structure and ground state.", "The magnetic order is undecided, since the lowest states are too close to rank with confidence.", "The gap depends on the order: in r²SCAN+rVV10 and on the same k-points, another state, with opposed spins and no net moment, has a gap that is 0.06 eV wider."]}, "run_times": {"this_property": ["Drawing of randomly displaced supercells: 7 s on 4 vCPUs (AMD EPYC).", "r²SCAN+rVV10 single point, 146 runs (spin-polarised): from 10 s (93 atoms, 4 k-points) to 84 s (155 atoms, 2×2×2 k-mesh) on 16 vCPUs, summing to 75 min.", "PBEsol+U single point, 2 runs (31 atoms, 36 k-points, spin-polarised): 13 to 15 s each on 16 vCPUs (Intel Xeon).", "PBEsol+U search for the lowest filling of the orbitals (31 atoms, 12 k-points, spin-polarised, light settings): 25 s on 4 vCPUs (Intel Xeon).", "PBEsol+U single point, 3 runs (31 atoms, 36 k-points, spin-polarised): 34 s to 1.8 min each on 16 vCPUs (Intel Xeon), summing to 3.2 min.", "PBEsol+U relaxation, 2 runs (31 atoms, spin-polarised): 33 s (36 k-points, 11 steps) and 37 s (150 k-points, 2 steps) on 16 vCPUs (Intel Xeon).", "PBEsol+U single point with band energies, 3 runs (31 atoms, 150 k-points, spin-polarised): from 30 s (bands at 24 k-points) to 65 s (bands at 140 k-points) on 16 vCPUs (Intel Xeon), summing to 2.2 min.", "PBEsol+U DFPT permittivity and Born charges with their ground state (31 atoms, 60 k-points, further k-points of its own for the field's response, spin-polarised): 97 s on 16 vCPUs (Intel Xeon).", "phono3py and FourPhonon, phonon Boltzmann transport with three-phonon scattering and randomly sampled four-phonon processes, after a fit of force constants to given forces (31 atoms, 125 three-phonon q-points): 29 min on 32 vCPUs (AMD EPYC).", "Together these used 37 vCPU-hours."]}}